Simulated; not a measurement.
{"formula": "Ag3Zn5", "space_group": "Cmmm", "property": "optical response and colour of a metal", "method": {"name": "r²SCAN", "program": "dft", "known_error": "In our tests on 21 metals, its reflectance near 633 nm missed the measured one by 4 percentage points in the median, but by 19 to 28 in copper, TiN and AuAl₂, and in an earlier test by 38 in VN."}, "notes": ["The spectrum is that of independent particles, without local fields or spin–orbit coupling. The free electrons' damping isn't calculated, but taken as 0.1 eV. The transitions between bands are smeared by 0.1 eV, and their lifetimes, which would smooth peaks and dips, are left out.", "A reflectance is a flat surface's at normal incidence, and the colour is that of its mirror reflection in daylight. They and ε are means over polarisations. The film is free-standing and has that mean ε, and the sunlight is AM1.5G. The sphere is far smaller than the wavelength, and a value for a range is a mean over photon energy. The dip is the lowest clear local minimum from 390 to 750 nm, and its place is only rough.", "r²SCAN puts the filled d bands of Ag too high, so any transitions from them begin too low, in a true metal by some tenths of an eV.", "The lowest plasmon is taken as the first energy at which ε₁ rises through zero with an ε₂ under 2, or under 5 if that zero is sharp. The strongest peak of energy loss can lie far higher. Over 8 eV ε₁ often grazes zero, so the plasmon can be many eV wide, and another zero could have counted. Its energy hasn't been tested against measurement."], "structure": {"cell": {"a": 6.235, "b": 8.833, "c": 4.404}, "sites": [["Ag", "2a", 0, 0, 0], ["Ag", "4j", 0, 0.2391, 0.5], ["Zn", "2b", 0.5, 0, 0], ["Zn", "4e", 0.25, 0.25, 0], ["Zn", "4h", 0.2697, 0, 0.5]], "relaxed_in": "r²SCAN", "starting_structure": "a calculated one from the Alexandria database"}, "values": {"unscreened_plasma_energy_of_free_electrons_eV": 8.72, "least_unscreened_plasma_energy_over_polarisations_eV": 8.47, "polarisation_of_plasmon_and_onset": "none, as they are those of the mean ε", "lowest_plasmon_eV": 10.12, "interband_onset_eV": null, "reflectance_percent": {"450 nm": 67, "550 nm": 65, "633 nm": 65, "650 nm": 66}, "permittivity_at_633_nm": {"ε1": -10, "ε2": 19}, "dip_in_reflectance": {"wavelength_nm": 580, "reflectance_percent": 65}, "interband_ε2": {"0.5 eV": 47, "0.75 eV": 21, "1 eV": 8.5, "1.25 eV": 7.7, "1.5 eV": 11, "2 eV": 18, "3 eV": 13, "5 eV": 2.6}, "plasmonic_quality_−ε1/ε2_at_633_nm": 0.56, "colour_CIELAB": {"L*": 85, "a*": 0, "b*": -1, "C*": 1}, "sunlight_absorbed_by_an_opaque_piece_percent": 22, "daylight_through_a_10_nm_film_percent": 21, "width_of_hyperbolic_range_eV": 0.0, "absorption_of_a_small_sphere_in_water_um2_per_um3": {"400 to 700 nm": 13, "700 to 1350 nm": 3.2}, "mean_interband_ε2_from_800_to_2500_nm": 16}, "ground_state": {"method": "r²SCAN", "program": "dft", "energy_above_hull_meV_per_atom": 32, "magnetic_order": "none"}, "notes_on_the_results": {"notes": ["The free electrons' plasma energy is 8.72 eV (8.8 along a, 8.5 along b and 8.9 along c). With the transitions between bands, the lowest plasmon lies at 10.12 eV, where the mean ε₁ rises through zero and ε₂, with the free electrons' part, is 1.8.", "Up to 8 eV, the mean ε₂ of the transitions between bands has a local peak of 18 at 2.2 eV. It is already over 1 at 0.3 eV, the lowest energy that is looked at, so no onset is given. A clear window, in which it stays under 1 just above the plasmon, is looked for only where the plasmon lies under 5 eV.", "At 633 nm, depending on the polarisation, it reflects 62% along a, 67% along b and 67% along c, a contrast of 5 points.", "The absorption of a small sphere of it in water has no strong, clear peak between 0.5 and 5 eV, but rises to 205 μm² per μm³ by 5 eV. The sphere's plasmon needs ε₁ near −3.5 and a small ε₂."]}, "run_times": {"this_property": ["r²SCAN single point with independent-particle optics (8 atoms, 490 k-points, 245-point k-mesh for the optics, 98 bands, k·p interpolation between the k-points): 67 s on 4 vCPUs (AMD EPYC)."]}}